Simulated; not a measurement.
{"formula": "Zr2Co2Ir", "space_group": "Immm", "property": "Bader charges", "method": {"name": "r²SCAN, with Bader's analysis of the density", "program": "our DFT code", "known_error": "In our tests on over 100 crystals, our DFT code's and VASP's mean charges of an element differed by 0.01 e in the median, and by about 0.3 e at most, in perchlorates, where our DFT code's match a calculation with all the electrons."}, "notes": ["A Bader charge is not an oxidation state: in a salt it's usually smaller, and in an alloy it also counts how the atoms share the space.", "Our own script averages the atoms' charges, and gives any maximum of the density on a bond between two like atoms of a non-metal or metalloid to those atoms.", "Electrons between the atoms, as in an electride, count as an atom's unless the density has a maximum there.", "The values leave out spin–orbit coupling.", "The remaining notes are on the crystal's structure and ground state.", "r²SCAN puts the magnetic metals Cr, Fe and Co too low in energy beside many of their compounds, so one that has been made can seem unstable, most of all where that element is among its competing phases."], "caution": "The crystal's structure or ground state is in some doubt; see the notes after the results.", "structure": {"cell": {"a": 4.278, "b": 4.884, "c": 7.536}, "sites": [["Zr", "4i", 0, 0, 0.2913], ["Co", "4g", 0, 0.2732, 0], ["Ir", "2b", 0, 0.5, 0.5]], "relaxed_in": "r²SCAN", "starting_structure": "a calculated one from the Alexandria database"}, "values": {"mean_charges_e": {"Zr": 1.57, "Co": -0.74, "Ir": -1.67}, "mean_basin_volumes_Å3": {"Zr": 13.6, "Co": 14.4, "Ir": 22.7}}, "ground_state": {"method": "r²SCAN", "program": "our DFT code", "energy_above_hull_meV_per_atom": 154, "magnetic_order": "antiferromagnetic"}, "notes_on_the_results": {"notes": ["The remaining notes are on the crystal's structure and ground state.", "DFT often gives a metal weak moments that the real one lacks, so this one's may not be real."]}, "run_times": {"this_property": ["Our DFT code, r²SCAN single point with Bader charges (10 atoms, 600 k-points, spin-polarised): 65 s on 16 vCPUs (Intel Xeon)."]}}